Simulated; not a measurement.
{"formula": "HfFe4Ag", "space_group": "F-43m", "property": "magnetocrystalline anisotropy and orbital moments", "method": {"name": "r²SCAN with spin–orbit coupling, by second variation with a local stand-in for r²SCAN's exchange–correlation kernel in the spins' response", "program": "dft", "known_error": "We haven't tested its orbital moments against measurements."}, "notes": ["Orbital moments are means over a site's atoms, within atomic spheres, in second variation, and positive where parallel to the atom's spin.", "The finest k-mesh has 432 points, with 58 empty bands and a smearing of 0.1 eV.", "The remaining notes are on the crystal's structure and ground state.", "r²SCAN puts the magnetic metals Cr, Fe and Co too low in energy beside many of their compounds, so one that has been made can seem unstable, most of all where that element is among its competing phases.", "r²SCAN can give a metal moments that are too large, or that the real one lacks, and can choose the wrong order."], "values": {"anisotropy_constant_MJ_per_m3": null, "spin_magnetisation_T": 1.25, "orbital_moments_μB": {"spins along a": {"Hf": -0.042, "Fe": 0.042, "Ag": -0.012}}}, "structure": {"cell": {"a": 6.966}, "sites": [["Hf", "4a", 0, 0, 0], ["Fe", "16e", 0.6263, 0.6263, 0.6263], ["Ag", "4c", 0.25, 0.25, 0.25]], "relaxed_in": "r²SCAN", "starting_structure": "a calculated one from the Alexandria database"}, "ground_state": {"method": "r²SCAN", "program": "dft", "energy_above_hull_meV_per_atom": 131, "magnetic_order": "ferrimagnetic"}, "notes_on_the_results": {"notes": ["Spin–orbit coupling is added to the collinear state by second variation. In r²SCAN the spin moments within atomic spheres are Hf −0.56, Fe 2.62 μB.", "The crystal and its order are cubic, so to second order in the coupling no direction is favoured. The fourth-order constant that is left isn't calculated. In a metal it is usually some hundredths of a MJ/m³, but can be much more where an atom has a large orbital moment."]}, "run_times": {"this_property": ["r²SCAN single point with force-theorem magnetic anisotropy (6 atoms, 432 k-points, spin-polarised): 51 s on 4 vCPUs (Intel Xeon)."]}}